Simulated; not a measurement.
{"formula": "C7H12O6", "space_group": "P2_1", "property": "spin–orbit splittings at the band edges", "method": {"name": "r²SCAN with spin–orbit coupling", "program": "dft", "known_error": "In our tests on 11 semiconductors with no atom heavier than tellurium, r²SCAN's split-off energies were typically 5% under the measured ones (in Carrier and Wei, arXiv:cond-mat/0403409), while its gaps are usually too narrow, and its spin splittings have had only one test against measurement (Sakano et al., arXiv:1205.3005)."}, "notes": ["The bands, and so the gap, were made self-consistent with spin–orbit coupling, with no atom moved.", "Coordinates of k are in the reciprocal axes of the conventional cell.", "The remaining notes are on the crystal's structure and ground state.", "In a crystal of molecules, the gap in r²SCAN+rVV10 was typically 35 to 45% narrower than by G₀W₀ in our tests."], "structure": {"cell": {"a": 6.039, "b": 7.452, "c": 9.087, "beta": 98.45}, "sites": [["C", "2a", 0.1002, 0, 0.2246], ["C", "2a", 0.0994, 0.2322, 0.749], ["C", "2a", 0.1141, 0.7423, 0.3648], ["C", "2a", 0.1319, 0.1979, 0.2594], ["C", "2a", 0.1401, 0.4305, 0.7831], ["C", "2a", 0.2908, 0.1321, 0.6985], ["C", "2a", 0.3731, 0.2585, 0.2685], ["H", "2a", 0.0077, 0.2468, 0.0496], ["H", "2a", 0.0128, 0.0209, 0.8624], ["H", "2a", 0.0734, 0.2267, 0.3653], ["H", "2a", 0.1677, 0.9675, 0.1224], ["H", "2a", 0.2136, 0.4905, 0.6913], ["H", "2a", 0.2435, -0.0064, 0.6706], ["H", "2a", 0.3448, 0.196, 0.6017], ["H", "2a", 0.3753, 0.5638, 0.9063], ["H", "2a", 0.3807, 0.4011, 0.2971], ["H", "2a", 0.3872, 0.3082, 0.055], ["H", "2a", 0.4317, 0.1319, 0.789], ["H", "2a", 0.4796, 0.1859, 0.3564], ["O", "2a", 0.0097, 0.7958, 0.8523], ["O", "2a", 0.0293, 0.1523, 0.8774], ["O", "2a", 0.1877, 0.6309, 0.4553], ["O", "2a", 0.2247, 0.8956, 0.345], ["O", "2a", 0.2772, 0.4603, 0.9196], ["O", "2a", 0.4589, 0.2275, 0.1332]], "relaxed_in": "r²SCAN+rVV10", "starting_structure": "a measured one from the Crystallography Open Database"}, "values": {"r²SCAN_gap_without_the_coupling_eV": 4.71, "r²SCAN_gap_with_the_coupling_eV": 4.71, "valence_top_at": "zone-boundary point k = (0.5, 0.5, −0.5)", "conduction_bottom_at": "zone-boundary point k = (0.5, 0, 0)", "valence_spin_splitting_meV": 0, "conduction_spin_splitting_meV": 0, "conduction_spin_splitting_coefficient_α_eV_Å": "under 0.05"}, "ground_state": {"method": "r²SCAN+rVV10", "program": "dft", "energy_above_hull_meV_per_atom": 201, "magnetic_order": "none"}, "notes_on_the_results": {"notes": ["Without the coupling, neither edge is a threefold level that lies clear of the other bands, so no split-off energy is given.", "Spins at the valence edge: the band's two branches lie within 1 meV of each other. At the zone-boundary point k = (0.5, 0.5, −0.5) the level is fourfold, or nearly, so no one linear coefficient describes it.", "Spins at the conduction edge: the band's two branches lie within 1 meV of each other. Near the zone-boundary point k = (0.5, 0, 0) they have no splitting that is linear in k, or one with a coefficient under 0.05 eV Å.", "The remaining notes are on the crystal's structure and ground state.", "Its volume ends 5% smaller than in the measured structure from which it began. The calculation leaves out thermal and zero-point expansion."]}, "run_times": {"this_property": ["r²SCAN single point (50 atoms, 24 k-points): 16 s on 4 vCPUs (Intel Xeon).", "r²SCAN single point (50 atoms, 96 k-points): 18 s on 16 vCPUs (AMD EPYC).", "r²SCAN single point with band energies, 3 runs (50 atoms, 24 k-points): from 12 s (bands at 19 k-points) to 30 s (bands at 82 k-points) on 16 vCPUs (AMD EPYC), summing to 61 s.", "r²SCAN+SOC single point with band energies (50 atoms, 24 k-points, with a search for the band edges over many further k-points): 80 s on 16 vCPUs (AMD EPYC).", "Together these used 43 vCPU-minutes."]}}